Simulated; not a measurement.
{"formula": "ErPdSi", "space_group": "Pmmn", "property": "orbital make-up of the electronic states", "method": {"name": "r²SCAN, with Löwdin's projections of the states", "program": "our DFT code", "known_error": "In our tests on 61 crystals, our DFT code and VASP agreed within 0.05 eV on a centre and 1 point on a share nine times in ten, but another choice of orbitals often changes a share by 10 to 60% of itself, and typically moves a centre by 0.1 eV, or by 0.3 for an early metal's d and 0.7 for a metal's p."}, "notes": ["Our DFT code projects the states on free atoms' orbitals, made orthogonal by Löwdin's method, and our own script averages over energy, so counts and shares are approximate.", "A shell's centre is the mean energy of the middle 80% of its filled states, over all its element's atoms, and its marks are the means around their 10% and 90% points. Its count includes its share of the bonds, so a formally empty shell has one too.", "Energies are from the Fermi level, and states are counted down to −12 eV, or −17 for Er 5d and Si 3p. A shell may have gaps between its marks, so its centre is a mean and needn't be a level. Weight in a distant band can pull a mark far out, and the centre too.", "Densities of states are of both spins, and are converged to about 5%, except beside narrow peaks and in dips. Those at the Fermi level are averaged over about 0.1 eV, so beside a steep edge they take in its tail.", "The rest of the states lies in shells that aren't named, such as most elements' outer s, or in no orbital, as between the atoms. Most metals' empty p shells aren't projected on, so their neighbours' counts and shares take in part of that weight.", "The d shell of Er is wide enough to take in part of the neighbours' states, so its weight in the filled states and at the Fermi level can be too high.", "The remaining notes are on the crystal's structure and ground state.", "Er is calculated as trivalent, with its 4f electrons held in the core, so their moment and levels are left out. Its PAW file is pslibrary's, regenerated with an added f projector that was set by agreement with VASP."], "values": {"filled_shells": {"Er 5d": {"electrons_per_atom": 2.1, "centre_eV": -2.93, "lower_mark_eV": -7.3, "upper_mark_eV": -0.6}, "Pd 4d": {"electrons_per_atom": 9.2, "centre_eV": -3.89, "lower_mark_eV": -5.1, "upper_mark_eV": -2.3}, "Si 3p": {"electrons_per_atom": 3.0, "centre_eV": -3.12, "lower_mark_eV": -5.5, "upper_mark_eV": -0.8}}, "states_at_the_fermi_level_per_eV_per_atom": 0.28, "mean_states_per_eV_per_atom_in_ranges_from_the_fermi_level": {"−1.5 to 0 eV": 0.47, "−0.3 to 0 eV": 0.33, "0 to 0.3 eV": 0.33, "0 to 1.5 eV": 0.46}, "shares_at_the_fermi_level_percent": {"Er 5d": 40, "Si 3p": 32, "Pd 4d": 18, "the rest": 10}, "states_at_the_fermi_level_per_eV_per_atom_of_its_element": {"Er 5d": 0.34, "Pd 4d": 0.15, "Si 3p": 0.27}}, "structure": {"origin_choice": 2, "cell": {"a": 4.292, "b": 13.775, "c": 7.39}, "sites": [["Er", "2a", 0.25, 0.25, 0.1996], ["Er", "2b", 0.25, 0.75, 0.2087], ["Er", "4e", 0.25, 0.0018, 0.2893], ["Pd", "4e", 0.25, 0.1412, 0.5757], ["Pd", "4e", 0.25, 0.594, 0.9185], ["Si", "4e", 0.25, 0.1047, 0.9074], ["Si", "4e", 0.25, 0.657, 0.5915]], "relaxed_in": "r²SCAN", "starting_structure": "a calculated one from the Materials Project"}, "ground_state": {"method": "r²SCAN", "program": "our DFT code", "energy_above_hull_meV_per_atom": 0, "magnetic_order_without_4f_moments": "none"}, "notes_on_the_results": {"notes": ["Within 1.5 eV of the Fermi level the density of states, per eV and atom and averaged over about 0.1 eV, is highest (0.81) at the lower end of that range. Within 1.5 eV of the Fermi level it is lowest (0.28) at the Fermi level."]}, "run_times": {"this_property": ["Our DFT code, r²SCAN single point with density of states (24 atoms, 120 k-points, 675-point k-mesh for the density of states): 98 s on 16 vCPUs (AMD EPYC)."]}}